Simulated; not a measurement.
{"material": "amorphous Zr₂Al₂O₇", "defect": "interstitial Cu", "method": "These results are calculated by density functional theory, in the hybrid HSE06 unless a key names another functional. The film is modelled by 6 periodic cells, with no surface, which were chosen from 8 for a low energy and a wide gap. First the learned potential PET-MAD-S 1.6 quenched them from the melt at about 60 K/ps, with springs to keep hot anions from pairing. r²SCAN then aged each by keeping whichever of over 100 local disturbances lowered it, and r²SCAN+rVV10 relaxed it to zero stress. Plain r²SCAN then relaxed its atoms once more. Each site is a random hollow of a cell. The film only relaxes about the defect, and isn't melted or annealed with it, so an impurity that was there during growth may be bonded otherwise. The search can move the defect by a bond or more, and to another place at each charge. Our plane-wave PAW DFT code relaxed each charge at fixed volume and spin, first in r²SCAN (500 eV) from distorted starts and from the neighbouring charges' structures, and then in HSE06 (450 eV) from the best of those, at Γ. Spin–orbit coupling and zero-point motion are left out. Charged cells have Kumagai and Oba's correction, and vertical levels that of Gake et al., both in our own code, with the film's dielectric constants from perturbation theory in r²SCAN, at Γ in one to three of its cells.", "known_error": "In our tests, mostly on vacancies, H and main-group guests in oxides and nitrides, a site's thermodynamic level in HSE06 moved by 0.05 eV in VASP at the same structures (root mean square), by 0.2 in a cell four times as large, and by 0.2 with 60% more starts, which moved a mean of six sites by 0.1. Most hardly moved, and a few by 1 eV or more. Those starts moved HSE06's vertical levels by 0.4 eV, and formation energies in both HSE06 and r²SCAN by 0.2, apart from two sites in Si₃N₄. Where we compared them, HSE06's gaps of such cells lay from about 1.5 eV under measured ones (SiO₂ and AlN) to about 1 over (Nb₂O₅), so whether a level near an edge is in a real film's gap isn't settled.", "check_against_measurements": "In HSE06, eleven vertical levels in amorphous oxides were 0.9 eV from measured absorption, photoemission and detrapping energies (root mean square), which misses our bar of 0.6, though an absorption also has the attraction that these leave out. The error in a change was 1.2 eV, against 2.1 for predicting none. HSE06's thermodynamic levels in two silicate glasses failed against redox potentials in melts: under 80% of pairs were in order, and changes were worse than predicting none. A melt compensates each charge and these cells don't, and the errors follow the defect's charge, by about 1 eV for each unit.", "definitions": "A level is the Fermi level at which two relaxed charges are equal in energy, whatever barrier lies between them. A vertical level keeps the atoms of its first charge, and has no attraction between electron and hole. Each method's edges are its own highest filled and lowest empty levels of the same cell with nothing added. They can be tail states, and they and the film's own traps can lie on the miscoordinated atoms that a fast quench leaves. U is the level at which a charge gains an electron less that at which it loses one. It is given only at sites where every carrier is on or beside the defect, and the spin on the Cu changes in both steps with no bond between anions made or broken, so its mean needn't be the difference of the mean levels. A carrier counts as spread if under about half of it lies in a sphere of 15 atoms' volume. So small a cell can't hold a shallow, hydrogen-like state. A state with no unpaired electron is spin-restricted. Each method has its own state of each charge, which is the lowest that it found, except that one with a spread carrier has to be 0.7 eV lower to count, and one with a carrier trapped elsewhere 0.5 eV. Charges that weren't tried can be lower, as the film itself can trap further carriers. A bond is any contact within 0.45 Å of the covalent radii's sum that no third atom bridges at over 80°. Formation energies have the Fermi level at the method's own valence edge, and exchange atoms with fcc Cu. They leave out what the glass itself gained, where undoing the defect shows a gain. If the Cu held all the change, its formal valence would be the charge. An atom's spin or share is that in its Voronoi cell.", "charges_tried": ["+3", "+2", "+1", "0", "−1"], "site": "2 of 6", "place_angstrom": [4.25, 1.43, 3.27], "the_host_cells_atoms_by_number_of_bonds_in_r2scan": {"Al": {"4": 7, "5": 10, "6": 3}, "O": {"2": 1, "3": 44, "4": 24, "5": 1}, "Zr": {"5": 1, "6": 4, "7": 10, "8": 5}}, "structure_before_relaxing_made_from_the_r2scan_host": {"lattice_angstrom": [[10.906, -0.056, -0.169], [-0.057, 10.584, 0.031], [-0.17, 0.031, 10.558]], "positions_angstrom": {"Al1": [3.55, 3.93, 9.39], "Al2": [6.1, 5.06, 1.66], "Al3": [6.37, 8.73, 8.16], "Al4": [2.34, 6.41, 5.36], "Al5": [7.37, 2.56, -0.12], "Al6": [3.26, 8.27, 7.89], "Al7": [9.19, 10.02, 7.3], "Al8": [7.34, 7.09, 10.39], "Al9": [6.21, 3.18, 7.43], "Al10": [3.85, 9.82, 2.45], "Al11": [1.69, 1.82, 9.35], "Al12": [5.55, 7.2, 3.31], "Al13": [10.15, 10.46, 10.35], "Al14": [8.52, 5.2, 7.94], "Al15": [10.39, 1.71, 5.35], "Al16": [9.75, 10.48, 2.83], "Al17": [2.32, 9.44, 0.17], "Al18": [3.51, 9.02, 5.2], "Al19": [0.51, 7.87, 9.12], "Al20": [1.7, 11.08, 6.83], "O21": [8.63, 7.05, 11.61], "O22": [9.28, 9.27, 5.56], "O23": [7.06, 4.76, 7.01], "O24": [3.32, 0.02, 4.25], "O25": [10.43, 8.75, 7.73], "O26": [4.67, 5.93, 2.3], "O27": [8.99, 6.41, 6.73], "O28": [6.18, 1.02, -0.25], "O29": [7.41, 1.8, 1.68], "O30": [6.36, 7.21, 7.3], "O31": [5.49, 0.22, 2.3], "O32": [6.04, 6.27, 0.26], "O33": [1.94, 3.55, 8.69], "O34": [9.99, 4.17, 8.03], "O35": [9.24, 3.93, 2.27], "O36": [2.39, 9.46, 6.8], "O37": [4.09, 9.04, 0.71], "O38": [6.7, 1.2, 4.71], "O39": [6.93, 7.88, 4.49], "O40": [4.21, 8.38, 3.57], "O41": [0.64, 4.02, 0.69], "O42": [9.15, 10.62, 1.08], "O43": [0.5, 9.16, -0.08], "O44": [4.7, 9.33, 8.39], "O45": [0.96, 0.86, 5.25], "O46": [6.14, 3.69, 0.49], "O47": [4.06, 6.75, 8.67], "O48": [0.84, 3.34, 3.15], "O49": [7.54, 2.78, 8.6], "O50": [1.65, 8.02, 4.74], "O51": [10.92, 3.38, 5.59], "O52": [9.26, 1.2, 6.61], "O53": [9.32, 6.59, 4.29], "O54": [0.67, 1.4, 7.9], "O55": [0.88, 6.72, 7.64], "O56": [3.35, 5.02, 0.09], "O57": [2.49, 0.24, 9.57], "O58": [-0.05, 6.53, 10.08], "O59": [3.41, 3.38, 2.35], "O60": [6.54, 8.3, 1.95], "O61": [11.32, 0.77, 2.28], "O62": [11.07, 1.51, 10.19], "O63": [7.11, 5.95, 2.95], "O64": [2.27, 8.2, 9.41], "O65": [4.89, 4.11, 8.3], "O66": [5.38, 5.88, 4.95], "O67": [2.07, 9.42, 2.02], "O68": [2.35, 6.92, 1.37], "O69": [2.64, 5.55, 3.83], "O70": [3.66, 2.33, 10.12], "O71": [8.97, 2.99, 10.47], "O72": [9.2, 0.17, 8.93], "O73": [9.46, 1.5, 3.8], "O74": [3.62, 7.45, 6.23], "O75": [7.02, 8.71, 9.83], "O76": [3.27, 2.56, 4.76], "O77": [5.43, 3.31, 5.74], "O78": [3.28, 1.29, 7.22], "O79": [8.42, 4.11, 4.71], "O80": [0.2, 5.95, 2.46], "O81": [8.19, 5.76, 9.53], "O82": [10.3, 8.76, 2.85], "O83": [5.84, 3.52, 2.98], "O84": [8.05, 9.89, 3.18], "O85": [5.15, 9.82, 5.7], "O86": [5.7, 1.45, 7.48], "O87": [7.44, 9.72, 7.21], "O88": [2.92, 5.02, 6.4], "O89": [0.59, 5.84, 5.43], "O90": [3.26, 0.96, 1.84], "Zr91": [4.24, 4.26, 4.19], "Zr92": [4.08, 6.97, 0.2], "Zr93": [8.42, 7.77, 2.87], "Zr94": [4.92, 5.83, 7.11], "Zr95": [7.63, 2.58, 3.56], "Zr96": [2.12, 1.52, 3.42], "Zr97": [1.18, 7.86, 2.78], "Zr98": [10.49, 2.47, 1.46], "Zr99": [7.51, 5.91, 5.24], "Zr100": [4.69, 1.32, 5.65], "Zr101": [6.97, 10.15, 1.22], "Zr102": [7.13, 9.82, 5.18], "Zr103": [10.48, 7.59, 5.98], "Zr104": [9.57, 2.16, 8.51], "Zr105": [4.47, 0.68, 8.89], "Zr106": [0.96, 4.65, 7.22], "Zr107": [4.93, 2.12, 1.46], "Zr108": [10.36, 4.63, 3.93], "Zr109": [2.13, 4.92, 1.82], "Zr110": [9.77, 5.38, 10.95], "Cu111": [4.25, 1.43, 3.27]}}, "gap_in_hse06_ev": 5.45, "gap_in_r2scan_ev": 4.21, "levels": [{"charges": "+3/+2", "above_valence_edge_in_hse06_ev": 0.5, "below_conduction_edge_in_hse06_ev": 4.95, "above_valence_edge_in_r2scan_ev": 0.3}, {"charges": "+2/+1", "above_valence_edge_in_hse06_ev": 2.41, "below_conduction_edge_in_hse06_ev": 3.03, "above_valence_edge_in_r2scan_ev": 1.68}, {"charges": "+1/0", "above_valence_edge_in_hse06_ev": 4.72, "below_conduction_edge_in_hse06_ev": 0.73, "above_valence_edge_in_r2scan_ev": 3.89}, {"charges": "0/−1", "above_valence_edge_in_hse06_ev": 3.9, "below_conduction_edge_in_hse06_ev": 1.55, "above_valence_edge_in_r2scan_ev": 3.07}, {"charges": "+1/−1", "above_valence_edge_in_hse06_ev": 4.31, "below_conduction_edge_in_hse06_ev": 1.14, "above_valence_edge_in_r2scan_ev": 3.48}], "vertical_levels": [{"from_charge": "+3", "to_charge": "+2", "above_valence_edge_in_hse06_ev": 1.71, "below_conduction_edge_in_hse06_ev": 3.74}, {"from_charge": "+2", "to_charge": "+3", "above_valence_edge_in_hse06_ev": -0.55, "below_conduction_edge_in_hse06_ev": 5.99, "notes_on_hse06": ["Here it lies within the valence band."]}, {"from_charge": "+2", "to_charge": "+1", "above_valence_edge_in_hse06_ev": 3.71, "below_conduction_edge_in_hse06_ev": 1.74}, {"from_charge": "+1", "to_charge": "+2", "above_valence_edge_in_hse06_ev": 0.97, "below_conduction_edge_in_hse06_ev": 4.48}, {"from_charge": "0", "to_charge": "+1", "above_valence_edge_in_hse06_ev": 2.86, "below_conduction_edge_in_hse06_ev": 2.59}, {"from_charge": "0", "to_charge": "−1", "above_valence_edge_in_hse06_ev": 5.06, "below_conduction_edge_in_hse06_ev": 0.39}, {"from_charge": "−1", "to_charge": "0", "above_valence_edge_in_hse06_ev": 2.68, "below_conduction_edge_in_hse06_ev": 2.77}], "u_by_charge_in_hse06_ev": {"+2": 1.91, "+1": 2.3, "0": -0.82}, "states_in_hse06": [{"charge": "+3", "unpaired_electrons": 0, "carriers": "on or beside the defect", "lowest_of_the_charges_tried_at_fermi_levels": "below 0.50 eV", "formation_energy_in_r2scan_ev": -1.89, "correction_included_in_hse06_ev": 1.75, "bonds_of_the_added_Cu": "O at 1.78, O at 1.79, O at 1.81, O at 1.84 Å", "other_minima": [{"uncorrected_energy_over_this_in_hse06_ev": 0.03, "unpaired_electrons": 2, "carriers": "some trapped elsewhere in the film"}], "unpaired_electrons_tried_in_either_method": [0, 2], "starts": {"HSE06": 4, "r²SCAN": 19}, "largest_force_ev_per_angstrom": 0.021, "relaxed_positions_of_atoms_that_moved_over_0.15_angstrom": {"Al1": [3.38, 4.2, 9.18], "Al2": [6.56, 5.4, 1.58], "Al3": [6.08, 9.01, 7.92], "Al6": [2.98, 8.48, 7.78], "Al8": [7.16, 7.48, 9.92], "Al10": [4.02, 9.49, 2.09], "Al12": [5.19, 7.02, 3.69], "Al13": [10.25, 10.53, 10.23], "Al14": [8.43, 5.33, 7.95], "Al16": [9.9, 10.45, 2.85], "Al17": [2.3, 9.33, 0.0], "Al19": [0.31, 7.82, 9.15], "O21": [8.09, 6.03, 12.19], "O22": [9.24, 9.22, 5.41], "O24": [3.36, 0.1, 4.41], "O25": [10.24, 8.74, 7.72], "O26": [5.01, 5.99, 2.3], "O27": [8.75, 6.47, 6.64], "O28": [6.02, 1.32, -0.16], "O29": [7.66, 1.71, 1.59], "O30": [6.11, 7.25, 8.05], "O31": [5.88, -0.79, 2.22], "O32": [6.08, 6.58, 0.23], "O33": [1.74, 3.69, 8.76], "O34": [9.84, 4.23, 8.0], "O35": [9.28, 3.77, 2.4], "O36": [2.16, 9.52, 6.64], "O37": [4.08, 8.77, 0.46], "O38": [6.69, 0.9, 4.34], "O39": [6.9, 7.59, 4.01], "O40": [4.06, 8.32, 3.54], "O42": [9.45, 10.8, 1.09], "O44": [4.4, 9.41, 8.27], "O46": [6.33, 3.87, 0.65], "O47": [3.66, 6.02, 8.92], "O50": [1.81, 7.96, 4.65], "O53": [9.23, 6.41, 4.22], "O55": [0.53, 6.66, 7.73], "O56": [3.6, 4.57, 0.41], "O58": [-0.21, 6.66, 10.37], "O59": [3.23, 3.2, 2.47], "O60": [8.2, 8.34, 0.77], "O61": [11.53, 0.77, 2.35], "O63": [6.78, 4.63, 3.34], "O64": [2.14, 8.08, 9.25], "O65": [4.86, 3.95, 8.2], "O66": [5.32, 5.88, 5.13], "O67": [2.22, 9.42, 1.86], "O68": [2.44, 6.72, 1.4], "O69": [2.89, 5.45, 3.88], "O70": [3.45, 2.4, 9.85], "O74": [3.57, 7.47, 6.39], "O75": [6.67, 9.26, 9.61], "O76": [3.38, 2.59, 4.92], "O77": [5.72, 3.1, 5.65], "O79": [8.62, 3.87, 4.91], "O81": [8.21, 6.06, 9.5], "O82": [10.48, 8.71, 2.78], "O83": [5.55, 2.62, 3.0], "O84": [8.2, 9.72, 3.0], "O85": [5.19, 9.61, 5.68], "O87": [7.4, 9.6, 6.96], "O88": [2.86, 5.05, 6.55], "O90": [4.04, 0.81, 1.89], "Zr91": [4.46, 4.07, 4.2], "Zr92": [4.09, 6.76, 0.22], "Zr93": [8.69, 7.71, 2.66], "Zr94": [4.88, 5.83, 7.29], "Zr95": [7.71, 2.71, 3.39], "Zr96": [2.2, 1.54, 3.55], "Zr97": [1.35, 7.84, 2.73], "Zr99": [7.52, 5.54, 5.1], "Zr100": [4.73, 1.21, 5.75], "Zr101": [7.38, 10.22, 0.87], "Zr102": [7.17, 9.56, 4.91], "Zr103": [10.31, 7.53, 6.02], "Zr107": [4.61, 2.78, 1.02], "Zr109": [2.0, 4.79, 1.95], "Zr110": [9.62, 5.28, 10.97], "Cu111": [5.54, 0.84, 2.9]}}, {"charge": "+2", "unpaired_electrons": 1, "carriers": "on or beside the defect", "lowest_of_the_charges_tried_at_fermi_levels": "above 0.50 eV and below 2.41 eV", "formation_energy_in_r2scan_ev": -1.59, "correction_included_in_hse06_ev": 0.93, "bonds_of_the_added_Cu": "O at 1.88, O at 1.89, O at 1.93, O at 1.93 Å", "atoms_with_most_spin": [{"atom": "Cu111", "spin": 0.65}, {"atom": "O90", "spin": 0.11, "from_the_added_atom_angstrom": 1.9, "bonds": "Al at 1.89, Cu at 1.93, Zr at 2.19, Zr at 2.43 Å"}], "unpaired_electrons_tried_in_either_method": [1], "starts": {"HSE06": 3, "r²SCAN": 14}, "largest_force_ev_per_angstrom": 0.016, "relaxed_positions_of_atoms_that_moved_over_0.15_angstrom": {"Al1": [3.39, 4.19, 9.22], "Al2": [6.57, 5.39, 1.6], "Al3": [6.11, 8.94, 8.0], "Al6": [3.01, 8.51, 7.76], "Al8": [7.31, 7.48, 10.16], "Al10": [4.02, 9.53, 2.04], "Al12": [5.2, 7.06, 3.68], "Al13": [10.25, 10.53, 10.26], "Al14": [8.42, 5.34, 7.97], "Al16": [9.91, 10.48, 2.87], "Al17": [2.29, 9.33, -0.03], "Al19": [0.31, 7.82, 9.15], "Al20": [1.68, 11.22, 6.76], "O21": [8.08, 6.1, 12.17], "O24": [3.34, 0.13, 4.44], "O25": [10.23, 8.74, 7.74], "O26": [5.01, 6.0, 2.3], "O27": [8.74, 6.48, 6.66], "O28": [6.03, 1.3, -0.18], "O29": [7.66, 1.74, 1.6], "O30": [6.02, 7.22, 7.82], "O31": [5.89, -0.82, 2.06], "O32": [6.11, 6.59, 0.23], "O33": [1.75, 3.7, 8.76], "O34": [9.83, 4.23, 8.0], "O35": [9.27, 3.8, 2.4], "O36": [2.17, 9.54, 6.64], "O37": [4.05, 8.76, 0.42], "O38": [6.72, 0.96, 4.47], "O39": [6.9, 7.63, 4.04], "O40": [4.06, 8.36, 3.51], "O42": [9.47, 10.85, 1.13], "O44": [4.44, 9.43, 8.28], "O45": [0.97, 1.01, 5.2], "O46": [6.33, 3.87, 0.66], "O47": [3.66, 6.01, 8.93], "O50": [1.82, 7.98, 4.63], "O53": [9.22, 6.42, 4.24], "O55": [0.5, 6.65, 7.73], "O56": [3.62, 4.56, 0.44], "O58": [-0.19, 6.66, 10.37], "O59": [3.22, 3.22, 2.48], "O60": [8.35, 8.42, 0.84], "O61": [11.54, 0.78, 2.36], "O63": [6.84, 4.69, 3.34], "O64": [2.12, 8.1, 9.21], "O65": [4.85, 3.93, 8.22], "O66": [5.3, 5.89, 5.1], "O67": [2.2, 9.4, 1.83], "O68": [2.44, 6.72, 1.39], "O69": [2.86, 5.46, 3.87], "O70": [3.43, 2.39, 9.87], "O71": [9.0, 3.16, 10.49], "O74": [3.53, 7.47, 6.37], "O75": [6.73, 9.13, 9.65], "O76": [3.38, 2.6, 4.9], "O77": [5.7, 3.17, 5.65], "O79": [8.61, 3.88, 4.93], "O81": [8.24, 6.08, 9.52], "O82": [10.47, 8.74, 2.85], "O83": [5.56, 2.69, 2.99], "O84": [8.2, 9.77, 3.05], "O85": [5.17, 9.63, 5.63], "O87": [7.38, 9.63, 7.02], "O88": [2.83, 5.06, 6.53], "O90": [3.92, 0.83, 1.91], "Zr91": [4.47, 4.08, 4.16], "Zr92": [4.11, 6.75, 0.22], "Zr93": [8.68, 7.75, 2.74], "Zr94": [4.83, 5.8, 7.24], "Zr95": [7.67, 2.73, 3.42], "Zr96": [2.24, 1.54, 3.51], "Zr97": [1.34, 7.85, 2.71], "Zr99": [7.5, 5.56, 5.13], "Zr101": [7.37, 10.25, 0.89], "Zr102": [7.15, 9.62, 4.97], "Zr103": [10.29, 7.53, 6.03], "Zr107": [4.61, 2.73, 1.06], "Zr109": [2.0, 4.8, 1.95], "Zr110": [9.65, 5.29, 11.02], "Cu111": [5.55, 0.81, 2.95]}}, {"charge": "+1", "unpaired_electrons": 0, "carriers": "on or beside the defect", "lowest_of_the_charges_tried_at_fermi_levels": "above 2.41 eV and below 4.31 eV", "formation_energy_in_r2scan_ev": 0.09, "correction_included_in_hse06_ev": 0.33, "bonds_of_the_added_Cu": "O at 1.92, O at 1.97, O at 2.06, O at 2.27 Å", "unpaired_electrons_tried_in_either_method": [0, 2], "starts": {"HSE06": 2, "r²SCAN": 15}, "largest_force_ev_per_angstrom": 0.015, "relaxed_positions_of_atoms_that_moved_over_0.15_angstrom": {"Al1": [3.42, 4.17, 9.28], "Al2": [6.55, 5.38, 1.6], "Al3": [6.12, 8.9, 8.02], "Al6": [3.01, 8.51, 7.77], "Al8": [7.35, 7.45, 10.23], "Al10": [4.01, 9.57, 2.04], "Al12": [5.21, 7.09, 3.69], "Al14": [8.43, 5.33, 7.98], "Al16": [9.9, 10.48, 2.89], "Al17": [2.29, 9.32, -0.03], "Al19": [0.3, 7.81, 9.16], "Al20": [1.69, 11.22, 6.76], "O21": [8.05, 6.12, 12.16], "O24": [3.32, 0.13, 4.48], "O25": [10.23, 8.73, 7.76], "O26": [5.01, 6.03, 2.31], "O27": [8.74, 6.48, 6.67], "O28": [6.05, 1.27, -0.19], "O29": [7.69, 1.76, 1.59], "O30": [6.0, 7.21, 7.75], "O31": [5.89, -0.88, 1.9], "O32": [6.11, 6.56, 0.22], "O33": [1.76, 3.7, 8.78], "O34": [9.84, 4.22, 8.0], "O35": [9.27, 3.82, 2.41], "O36": [2.17, 9.54, 6.66], "O37": [4.0, 8.74, 0.42], "O38": [6.8, 1.04, 4.68], "O39": [6.89, 7.64, 4.05], "O42": [9.48, 10.85, 1.15], "O44": [4.45, 9.42, 8.29], "O46": [6.31, 3.85, 0.67], "O47": [3.66, 5.99, 8.95], "O50": [1.82, 7.98, 4.62], "O53": [9.21, 6.42, 4.25], "O55": [0.49, 6.64, 7.74], "O56": [3.62, 4.55, 0.48], "O58": [-0.19, 6.65, 10.38], "O59": [3.21, 3.22, 2.5], "O60": [8.39, 8.44, 0.86], "O61": [11.53, 0.78, 2.37], "O63": [6.84, 4.71, 3.35], "O64": [2.11, 8.1, 9.2], "O65": [4.86, 3.92, 8.25], "O66": [5.28, 5.91, 5.09], "O67": [2.17, 9.38, 1.83], "O68": [2.42, 6.71, 1.4], "O69": [2.85, 5.47, 3.86], "O70": [3.44, 2.37, 9.9], "O71": [9.0, 3.17, 10.49], "O74": [3.52, 7.47, 6.38], "O75": [6.75, 9.06, 9.66], "O76": [3.37, 2.6, 4.89], "O77": [5.66, 3.23, 5.68], "O79": [8.6, 3.89, 4.94], "O81": [8.25, 6.07, 9.53], "O82": [10.46, 8.74, 2.88], "O83": [5.56, 2.69, 3.01], "O84": [8.18, 9.79, 3.09], "O85": [5.17, 9.64, 5.64], "O87": [7.38, 9.63, 7.07], "O88": [2.82, 5.06, 6.53], "O90": [3.8, 0.82, 1.93], "Zr91": [4.48, 4.08, 4.15], "Zr92": [4.11, 6.73, 0.25], "Zr93": [8.65, 7.77, 2.77], "Zr94": [4.81, 5.77, 7.24], "Zr95": [7.64, 2.72, 3.43], "Zr96": [2.26, 1.52, 3.49], "Zr97": [1.32, 7.84, 2.72], "Zr99": [7.48, 5.57, 5.14], "Zr101": [7.36, 10.26, 0.87], "Zr102": [7.15, 9.67, 5.02], "Zr103": [10.29, 7.53, 6.04], "Zr107": [4.62, 2.62, 1.15], "Zr109": [2.0, 4.79, 1.96], "Zr110": [9.65, 5.29, 11.05], "Cu111": [5.75, 0.63, 3.07]}}, {"charge": "0", "unpaired_electrons": 1, "carriers": "on or beside the defect", "formation_energy_in_r2scan_ev": 3.98, "bonds_of_the_added_Cu": "O at 1.88, O at 2.00, O at 2.25 Å", "atoms_with_most_spin": [{"atom": "Cu111", "spin": 0.25}, {"atom": "Zr107", "spin": 0.22, "from_the_added_atom_angstrom": 2.7, "bonds": "O at 2.12, O at 2.17, O at 2.20, O at 2.23, O at 2.30, O at 2.31, O at 2.37, O at 2.53 Å"}, {"atom": "Zr100", "spin": 0.1, "from_the_added_atom_angstrom": 2.5, "bonds": "O at 2.05, O at 2.06, O at 2.08, O at 2.10, O at 2.19, O at 2.28, O at 2.56 Å"}], "other_minima": [{"uncorrected_energy_over_this_in_hse06_ev": -0.08, "unpaired_electrons": 1, "carriers": "some trapped elsewhere in the film"}], "unpaired_electrons_tried_in_either_method": [1], "starts": {"HSE06": 2, "r²SCAN": 18}, "largest_force_ev_per_angstrom": 0.023, "relaxed_positions_of_atoms_that_moved_over_0.15_angstrom": {"Al8": [7.36, 7.2, 10.57], "Al10": [3.89, 9.66, 2.12], "Al12": [5.46, 7.05, 3.45], "Al14": [8.42, 5.06, 8.03], "Al17": [2.29, 9.3, 0.05], "O21": [8.76, 6.94, 11.69], "O24": [3.22, 0.11, 4.49], "O28": [6.32, 1.07, -0.4], "O30": [6.35, 7.25, 7.07], "O31": [5.55, -0.04, 1.84], "O37": [4.07, 8.86, 0.51], "O38": [6.92, 1.24, 4.81], "O40": [4.31, 8.45, 3.46], "O42": [9.31, 10.73, 1.12], "O49": [7.6, 3.0, 8.55], "O50": [1.85, 8.01, 4.56], "O55": [0.74, 6.66, 7.66], "O60": [6.97, 8.35, 1.52], "O64": [2.21, 8.1, 9.3], "O67": [2.1, 9.34, 1.88], "O75": [7.15, 8.7, 9.67], "O76": [3.13, 2.65, 4.93], "O78": [3.22, 1.25, 7.35], "O83": [5.93, 3.66, 2.93], "O85": [5.19, 9.92, 5.57], "O90": [3.37, 0.85, 1.94], "Zr100": [4.57, 1.39, 5.81], "Zr101": [7.24, 10.23, 0.95], "Zr103": [10.36, 7.49, 6.06], "Cu111": [5.46, 0.53, 3.64]}}, {"charge": "−1", "unpaired_electrons": 0, "carriers": "on or beside the defect", "lowest_of_the_charges_tried_at_fermi_levels": "above 4.31 eV", "formation_energy_in_r2scan_ev": 7.04, "correction_included_in_hse06_ev": -0.12, "bonds_of_the_added_Cu": "O at 1.92, O at 2.33, O at 2.35, O at 2.41, Zr at 2.56, Zr at 2.79 Å", "unpaired_electrons_tried_in_either_method": [0], "starts": {"HSE06": 1, "r²SCAN": 14}, "largest_force_ev_per_angstrom": 0.035, "relaxed_positions_of_atoms_that_moved_over_0.15_angstrom": {"Al8": [7.38, 7.21, 10.58], "Al10": [3.87, 9.66, 2.11], "Al12": [5.44, 7.05, 3.44], "Al14": [8.38, 4.99, 8.05], "Al17": [2.28, 9.29, 0.05], "O21": [8.78, 6.97, 11.69], "O23": [6.89, 4.87, 6.99], "O24": [3.17, 0.09, 4.5], "O25": [10.3, 8.68, 7.8], "O27": [8.92, 6.23, 6.79], "O28": [6.35, 1.09, -0.4], "O30": [6.32, 7.31, 7.06], "O31": [5.54, -0.07, 1.83], "O37": [4.05, 8.85, 0.5], "O38": [7.06, 1.16, 5.12], "O40": [4.3, 8.46, 3.45], "O42": [9.31, 10.75, 1.15], "O49": [7.6, 3.1, 8.53], "O50": [1.86, 8.0, 4.53], "O55": [0.7, 6.64, 7.67], "O60": [6.98, 8.36, 1.52], "O61": [11.4, 0.79, 2.41], "O64": [2.18, 8.11, 9.28], "O67": [2.09, 9.35, 1.87], "O69": [2.74, 5.41, 3.86], "O71": [8.98, 2.83, 10.47], "O75": [7.15, 8.71, 9.68], "O76": [3.12, 2.65, 4.99], "O78": [3.24, 1.23, 7.35], "O83": [5.93, 3.74, 2.87], "O85": [5.14, 9.89, 5.56], "O86": [5.67, 1.56, 7.58], "O88": [2.86, 5.13, 6.51], "O90": [3.36, 0.86, 1.92], "Zr91": [4.28, 4.07, 4.16], "Zr95": [7.41, 2.49, 3.69], "Zr100": [4.62, 1.37, 5.8], "Zr101": [7.23, 10.26, 0.98], "Zr103": [10.31, 7.45, 6.09], "Zr104": [9.76, 2.14, 8.54], "Cu111": [5.34, 0.62, 3.61]}}]}